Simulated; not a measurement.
{"subject": "A step of wet etching: the Si–N bond of Si(NH₂)₃–NH₂, attacked in water by OH⁻, with 4 further water molecules", "context": "The cluster is a free molecule that stands for one site of silicon nitride, with no lattice to hold it. The etchant is met in TMAH, KOH and ammonia baths. Clusters and etchants are crossed systematically, so this needn't be a workable etch, and one step's rate isn't a film's etch rate.", "cluster_smiles": "N[Si:1](N)(N)[NH2:2]", "etchant_smiles": "[OH-:3]", "numbered_atoms": "1 is the centre, 2 leaves it, and 3 or an atom like it attacks. Protons on N, O, S and halogens are free to move, so the names are of the starting forms.", "total_charge": -1, "method": {"search": "A learned potential (OrbMol-v2), with a correction for the solvent that we fitted to DFT, searched at random for the complexes, intermediates and saddles, with protons passing directly or by way of the other molecules. It kept only paths on which the named etchant breaks the named bond, though a water may bind the centre too, and which leave the cluster's other bonds whole. So an attack by another of the molecules, on another bond or on a capping group may be faster. Most of that search ran on a quicker network that we taught to copy the potential, which then refined the lowest. All structures are closed shells, so no path by way of radicals, or of the solid's own electrons and holes, was searched.", "structures_and_vibrations": "B3LYP-D4 in PySCF, in a C-PCM continuum of water with SMD's radii (but at least 2 Å for metals), then converged the lowest candidates, followed each saddle downhill to both its ends by relaxations in short steps, and gave the vibrations, by differences of its forces. Its basis is def2-SVP on H to F, and def2-TZVP on heavier atoms without the main groups' f functions, with diffuse functions on N, chalcogens and halogens. Every structure, vibration and energy here is from DFT or beyond. ", "energies": "Final energies are single points by PySCF, in the def2-TZVPD basis with density fitting, in SMD's continuum of water at 25 °C, with SMD18's radii for Br and I and at least 2 Å for each metal. Elements past Kr have def2's scalar-relativistic core potentials, and there is no other relativity, no spin–orbit coupling and no counterpoise correction. The second continuum is C-PCM, with 1.2 times the van der Waals radii (1.32 Å for H, and at least 2.4 Å for metals) and no surface tensions. The values in a vacuum are on the same structures. There most ions with two or more negative charges don't bind their last electrons, which only the basis holds in. CCSD(T) is a composite estimate of its basis limit in a vacuum, with ωB97M-V's solvation energy added: Hartree–Fock in quadruple zeta, MP2's correlation extrapolated from triple and quadruple zeta (both by PySCF), and Psi4's DLPNO-CCSD(T) less its local MP2 in triple zeta, with its normal cut-offs, but for a tight one on pairs and looser ones on triples. The bases are jun-cc-pV(n+d)Z for H, B to F and Al to Cl, cc-pwCVnZ for the d block, and aug-cc-pwCVnZ less its highest diffuse shell for the heavier p block, with core potentials from Cu on. The d block's outer cores and the heavier p block's d shells are correlated, and other cores are frozen. On 14 small reactions of ours, the local approximation was 0.014 eV (0.6% of their mean size) from canonical CCSD(T) on average, and at most 0.04 eV (3%), and bound every complex a little too weakly.", "charges_and_bond_orders": "Charges, Wiberg's bond orders (both in intrinsic atomic orbitals) and frontier levels are ωB97M-V's in SMD. Atoms are numbered by their lines in that point's own structure, and angles are in degrees.", "free_energies": "A free energy adds to each method's energy the zero-point and thermal terms of a rigid rotor and harmonic oscillator, with Grimme's free-rotor entropy for soft modes, at 1 mol/L. Each state is the lowest arrangement that was found for it, with no symmetry number or entropy of conformers, so values are for one bond. Changes of conformer and of hydrogen bonds, the moves of protons away from an intermediate's centre or within the reactants' and products' complexes, and a metal's uptake of water are all taken to be fast.", "barriers_and_rates": "The barrier is the largest rise in free energy along the path, from the separate reactants, their complex, or any intermediate that is reached before that rise's top. B3LYP-D4, with estimated thermal terms, judges which minima off the path are so reached. But where such a minimum seemed deep enough to raise the barrier, and its way in lay within about 30 kJ/mol of that top, ωB97M-V at 25 °C settles it for all methods. Every method's barrier is along the path that is lowest by ωB97M-V, which needn't be its own lowest. Rates are Eyring's, with no tunnelling or recrossing. The continuum is that of pure water at 25 °C at every temperature, which is a rough stand-in for a hot or concentrated bath, and its own entropy is counted in the energy. Bringing molecules together costs a gas's entropy here, so a barrier from the separate reactants probably grows too fast with temperature, by roughly 15 kJ/mol in 100 K, and these rates give no reliable activation energy."}, "known_errors": "These calculations missed their check against measurements, in every method. On 31 measured rates of molecules in water, ωB97M-V's barriers are 13 kJ/mol (17%) off on average, which is over a hundredfold in rate. It orders 49 of 53 clearly different pairs of molecules' rates rightly, but its differences are about as far off as the measured ones are large. Against 19 etch rates of Si, Ge and their compounds, each taken as one site's barrier, it's 27 kJ/mol (30%) off, and orders only 16 of 21 clear pairs rightly, so it doesn't predict selectivities. Its 22 activation energies are 30 kJ/mol (51%) too low on average. No molecule tested an oxidation, fluoride's attack on Si, or any bond of Si or Ge but Si–O, and nothing tested HfO₂, ZrO₂, a low-k film or any III–V compound but AlN. For Si–N bonds, ωB97M-V's barriers are 38 kJ/mol (40%) too low on average against six etch rates of silicon nitride, and they wrongly make it faster than silica in dilute HF. Water's own path also runs in such a bath, so a barrier above water's doesn't mean that this etchant slows the step. In our own tests, three new searches in place of the one, with an earlier and less thorough way of following them up, moved 102 barriers by 4 kJ/mol (6%) on average, 13 of them by over 10, and by at most 26. Converging and vibrating the structures again in a triple-zeta basis on every atom moved 21 smaller cases' barriers by 1.2 kJ/mol (1.4%) on average, and by at most 4. The forces leave out the grid's response. Adding it, on a finer grid, moved 34 structures' free energies by 0.3 kJ/mol on average (0.4% of a typical barrier), and by at most 3.", "separate_reactants": {"about": "The zero of every level is the cluster alone at 1 mol/L, and the etchant together with its waters at 1 mol/L, each in the continuum. The etchant's waters are arranged as in a further search, for forms with fewer hydrogen bonds, whose softer vibrations lower the free energy. ", "cluster": {"centre": "Si2", "centre's_charge": 1.73, "centre's_neighbours": [{"atoms": "Si2–N5", "group": "NH₂, which leaves", "length_ang": 1.724, "bond_order": 0.8, "charge": -1.06, "hydrogen_bonds_accepted": 0}, {"atoms": "Si2–N1", "group": "NH₂", "length_ang": 1.724, "bond_order": 0.8, "charge": -1.06, "hydrogen_bonds_accepted": 0, "angle_from_the_leaving_atom": 103}, {"atoms": "Si2–N3", "group": "NH₂", "length_ang": 1.724, "bond_order": 0.8, "charge": -1.06, "hydrogen_bonds_accepted": 0, "angle_from_the_leaving_atom": 103}, {"atoms": "Si2–N4", "group": "NH₂", "length_ang": 1.724, "bond_order": 0.8, "charge": -1.06, "hydrogen_bonds_accepted": 0, "angle_from_the_leaving_atom": 123}], "highest_filled_eV": -9.204, "lowest_empty_eV": 0.841}, "etchant_with_its_waters": {"molecules": "OH⁻ + 4 H₂O", "highest_filled_eV": -9.997}}, "mechanism": "associative: the centre takes a new group, and the bond breaks afterwards", "lowest_path_found": [{"point": "the reactants' complex", "molecules": "SiH₈N₄ + OH⁻ + 4 H₂O", "free_energy_at_25_C_kJ_per_mol": {"ωB97M-V": 31.6, "PBE0-D3(BJ)": 24.0, "r²SCAN-D4": 24.4, "LC-ωPBE-D3(BJ)": 32.6, "CCSD(T)": 36.1, "ωB97M-V in C-PCM": 37.0}, "energy_without_thermal_terms_by_ωB97M-V_kJ_per_mol": -39.8, "centre": "Si2", "centre's_charge": 1.74, "centre's_neighbours": [{"atoms": "Si2–N5", "group": "NH₂, which leaves", "length_ang": 1.738, "bond_order": 0.75, "charge": -1.02, "hydrogen_bonds_accepted": 1}, {"atoms": "Si2–N1", "group": "NH₂", "length_ang": 1.716, "bond_order": 0.82, "charge": -1.05, "hydrogen_bonds_accepted": 0, "angle_from_the_leaving_atom": 103}, {"atoms": "Si2–N3", "group": "NH₂", "length_ang": 1.715, "bond_order": 0.82, "charge": -1.05, "hydrogen_bonds_accepted": 0, "angle_from_the_leaving_atom": 122}, {"atoms": "Si2–N4", "group": "NH₂", "length_ang": 1.733, "bond_order": 0.76, "charge": -1.02, "hydrogen_bonds_accepted": 1, "angle_from_the_leaving_atom": 102}]}, {"point": "saddle 1", "what": "Between the two ends of its descents, Si2–O6 forms.", "unstable_mode_per_cm": "126i", "that_mode_mostly_changes": ["Si2–O6"], "free_energy_at_25_C_kJ_per_mol": {"ωB97M-V": 67.2, "PBE0-D3(BJ)": 66.2, "r²SCAN-D4": 61.9, "LC-ωPBE-D3(BJ)": 71.4, "CCSD(T)": 73.5, "ωB97M-V in C-PCM": 71.4}, "energy_without_thermal_terms_by_ωB97M-V_kJ_per_mol": -3.2, "centre": "Si2", "centre's_charge": 1.71, "centre's_neighbours": [{"atoms": "Si2–N5", "group": "NH₂, which leaves", "length_ang": 1.73, "bond_order": 0.8, "charge": -1.04, "hydrogen_bonds_accepted": 0}, {"atoms": "Si2–N1", "group": "NH₂", "length_ang": 1.727, "bond_order": 0.8, "charge": -1.04, "hydrogen_bonds_accepted": 0, "angle_from_the_leaving_atom": 115}, {"atoms": "Si2–N3", "group": "NH₂", "length_ang": 1.773, "bond_order": 0.71, "charge": -1.01, "hydrogen_bonds_accepted": 1, "angle_from_the_leaving_atom": 105}, {"atoms": "Si2–N4", "group": "NH₂", "length_ang": 1.764, "bond_order": 0.7, "charge": -1.0, "hydrogen_bonds_accepted": 1, "angle_from_the_leaving_atom": 118}, {"atoms": "Si2–O6", "group": "OH", "length_ang": 2.554, "bond_order": 0.15, "charge": -0.94, "hydrogen_bonds_accepted": 2, "angle_from_the_leaving_atom": 80}]}, {"point": "intermediate 1", "what": "an adduct", "molecules": "SiH₉N₄O⁻ + 4 H₂O", "free_energy_at_25_C_kJ_per_mol": {"ωB97M-V": 45.4, "PBE0-D3(BJ)": 38.9, "r²SCAN-D4": 34.6, "LC-ωPBE-D3(BJ)": 48.7, "CCSD(T)": 46.3, "ωB97M-V in C-PCM": 45.2}, "energy_without_thermal_terms_by_ωB97M-V_kJ_per_mol": -43.6, "centre": "Si2", "centre's_charge": 1.69, "centre's_neighbours": [{"atoms": "Si2–N5", "group": "NH₂, which leaves", "length_ang": 1.879, "bond_order": 0.57, "charge": -0.98, "hydrogen_bonds_accepted": 1}, {"atoms": "Si2–N1", "group": "NH₂", "length_ang": 1.757, "bond_order": 0.77, "charge": -1.05, "hydrogen_bonds_accepted": 0, "angle_from_the_leaving_atom": 94}, {"atoms": "Si2–N3", "group": "NH₂", "length_ang": 1.789, "bond_order": 0.69, "charge": -1.0, "hydrogen_bonds_accepted": 1, "angle_from_the_leaving_atom": 89}, {"atoms": "Si2–N4", "group": "NH₂", "length_ang": 1.784, "bond_order": 0.69, "charge": -0.99, "hydrogen_bonds_accepted": 1, "angle_from_the_leaving_atom": 90}, {"atoms": "Si2–O6", "group": "OH", "length_ang": 1.836, "bond_order": 0.49, "charge": -0.92, "hydrogen_bonds_accepted": 1, "angle_from_the_leaving_atom": 176}]}, {"point": "saddle 2", "what": "Between the two ends of its descents, H27 moves from O10 to N5.", "unstable_mode_per_cm": "981i", "that_mode_mostly_changes": ["N5–H27", "O10–H27"], "free_energy_at_25_C_kJ_per_mol": {"ωB97M-V": 44.4, "PBE0-D3(BJ)": 34.3, "r²SCAN-D4": 27.7, "LC-ωPBE-D3(BJ)": 44.4, "CCSD(T)": 47.2, "ωB97M-V in C-PCM": 47.1}, "energy_without_thermal_terms_by_ωB97M-V_kJ_per_mol": -36.9, "note": "By ωB97M-V, with the thermal terms, it lies under a neighbouring minimum, and so is no barrier from that side.", "centre": "Si2", "centre's_charge": 1.7, "centre's_neighbours": [{"atoms": "Si2–N5", "group": "NH₂, which leaves", "length_ang": 1.919, "bond_order": 0.52, "charge": -0.9, "hydrogen_bonds_accepted": 1}, {"atoms": "Si2–N1", "group": "NH₂", "length_ang": 1.751, "bond_order": 0.78, "charge": -1.05, "hydrogen_bonds_accepted": 0, "angle_from_the_leaving_atom": 92}, {"atoms": "Si2–N3", "group": "NH₂", "length_ang": 1.782, "bond_order": 0.7, "charge": -1.0, "hydrogen_bonds_accepted": 1, "angle_from_the_leaving_atom": 89}, {"atoms": "Si2–N4", "group": "NH₂", "length_ang": 1.78, "bond_order": 0.69, "charge": -1.0, "hydrogen_bonds_accepted": 1, "angle_from_the_leaving_atom": 89}, {"atoms": "Si2–O6", "group": "OH", "length_ang": 1.814, "bond_order": 0.51, "charge": -0.92, "hydrogen_bonds_accepted": 1, "angle_from_the_leaving_atom": 176}], "other_changing_bonds": [{"atoms": "N5–H27", "length_ang": 1.339, "bond_order": 0.41}, {"atoms": "O10–H27", "length_ang": 1.19, "bond_order": 0.46}]}, {"point": "intermediate 2", "what": "an adduct", "molecules": "SiH₁₀N₄O + OH⁻ + 3 H₂O", "free_energy_at_25_C_kJ_per_mol": {"ωB97M-V": 18.3, "PBE0-D3(BJ)": 14.7, "r²SCAN-D4": 10.6, "LC-ωPBE-D3(BJ)": 18.5, "CCSD(T)": 21.6, "ωB97M-V in C-PCM": 29.1}, "energy_without_thermal_terms_by_ωB97M-V_kJ_per_mol": -60.5, "centre": "Si2", "centre's_charge": 1.72, "centre's_neighbours": [{"atoms": "Si2–N5", "group": "NH₃, which leaves", "length_ang": 2.055, "bond_order": 0.39, "charge": -0.78, "hydrogen_bonds_accepted": 0}, {"atoms": "Si2–N1", "group": "NH₂", "length_ang": 1.765, "bond_order": 0.72, "charge": -1.01, "hydrogen_bonds_accepted": 1, "angle_from_the_leaving_atom": 86}, {"atoms": "Si2–N3", "group": "NH₂", "length_ang": 1.736, "bond_order": 0.79, "charge": -1.05, "hydrogen_bonds_accepted": 0, "angle_from_the_leaving_atom": 87}, {"atoms": "Si2–N4", "group": "NH₂", "length_ang": 1.77, "bond_order": 0.69, "charge": -1.0, "hydrogen_bonds_accepted": 1, "angle_from_the_leaving_atom": 85}, {"atoms": "Si2–O6", "group": "OH", "length_ang": 1.753, "bond_order": 0.58, "charge": -0.97, "hydrogen_bonds_accepted": 0, "angle_from_the_leaving_atom": 177}], "imaginary_modes_counted_as_real_per_cm": ["20i"]}, {"point": "saddle 3", "what": "Between the two ends of its descents, Si2–N5 breaks.", "unstable_mode_per_cm": "127i", "that_mode_mostly_changes": ["Si2–N5"], "free_energy_at_25_C_kJ_per_mol": {"ωB97M-V": 21.3, "PBE0-D3(BJ)": 20.2, "r²SCAN-D4": 14.5, "LC-ωPBE-D3(BJ)": 23.9, "CCSD(T)": 27.4, "ωB97M-V in C-PCM": 29.1}, "energy_without_thermal_terms_by_ωB97M-V_kJ_per_mol": -47.7, "centre": "Si2", "centre's_charge": 1.73, "centre's_neighbours": [{"atoms": "Si2–N5", "group": "NH₃, which leaves", "length_ang": 2.4, "bond_order": 0.22, "charge": -0.8, "hydrogen_bonds_accepted": 0}, {"atoms": "Si2–N1", "group": "NH₂", "length_ang": 1.728, "bond_order": 0.8, "charge": -1.04, "hydrogen_bonds_accepted": 0, "angle_from_the_leaving_atom": 81}, {"atoms": "Si2–N3", "group": "NH₂", "length_ang": 1.753, "bond_order": 0.74, "charge": -1.01, "hydrogen_bonds_accepted": 1, "angle_from_the_leaving_atom": 81}, {"atoms": "Si2–N4", "group": "NH₂", "length_ang": 1.796, "bond_order": 0.67, "charge": -1.0, "hydrogen_bonds_accepted": 1, "angle_from_the_leaving_atom": 175}, {"atoms": "Si2–O6", "group": "OH", "length_ang": 1.659, "bond_order": 0.75, "charge": -0.97, "hydrogen_bonds_accepted": 0, "angle_from_the_leaving_atom": 83}]}, {"point": "the products' complex", "molecules": "SiH₆N₃O⁻ + NH₃ + 4 H₂O", "free_energy_at_25_C_kJ_per_mol": {"ωB97M-V": -40.6, "PBE0-D3(BJ)": -44.6, "r²SCAN-D4": -48.4, "LC-ωPBE-D3(BJ)": -37.1, "CCSD(T)": -39.2, "ωB97M-V in C-PCM": -39.4}, "energy_without_thermal_terms_by_ωB97M-V_kJ_per_mol": -103.2, "centre": "Si2", "centre's_charge": 1.75, "centre's_neighbours": [{"atoms": "Si2–N5", "group": "NH₃, which leaves", "length_ang": 4.822, "bond_order": 0, "charge": -0.85, "hydrogen_bonds_accepted": 1}, {"atoms": "Si2–N1", "group": "NH₂", "length_ang": 1.729, "bond_order": 0.79, "charge": -1.06, "hydrogen_bonds_accepted": 0}, {"atoms": "Si2–N3", "group": "NH₂", "length_ang": 1.733, "bond_order": 0.78, "charge": -1.06, "hydrogen_bonds_accepted": 0}, {"atoms": "Si2–N4", "group": "NH₂", "length_ang": 1.759, "bond_order": 0.7, "charge": -1.02, "hydrogen_bonds_accepted": 1}, {"atoms": "Si2–O9", "group": "O", "length_ang": 1.609, "bond_order": 0.88, "charge": -1.04, "hydrogen_bonds_accepted": 3}], "imaginary_modes_counted_as_real_per_cm": ["12i", "7i"]}], "barrier": {"at_25_C_kJ_per_mol": {"ωB97M-V": 67.2, "PBE0-D3(BJ)": 66.2, "r²SCAN-D4": 61.9, "LC-ωPBE-D3(BJ)": 71.4, "CCSD(T)": 73.5, "ωB97M-V in C-PCM": 71.4}, "range_over_the_methods_kJ_per_mol": 11.6, "that_range_as_percent_of_ωB97M-V's_barrier": 17, "by_ωB97M-V_it_runs": "from the separate reactants to saddle 1", "its_parts_by_ωB97M-V_kJ_per_mol": {"energy_in_a_vacuum": -8.7, "the_continuum": 5.5, "zero_point_energy": 13.8, "thermal_enthalpy": -5.3, "minus_T_times_entropy": 61.9}, "the_same_rise_by_the_structures'_B3LYP-D4_kJ_per_mol": 71.7}, "rates": [{"celsius": 25, "barrier_by_ωB97M-V_kJ_per_mol": 67.2, "log10_of_the_rate_per_second_with_1_mol_per_L_of_etchant": {"ωB97M-V": 1.0, "PBE0-D3(BJ)": 1.2, "r²SCAN-D4": 1.9, "LC-ωPBE-D3(BJ)": 0.3, "CCSD(T)": -0.1, "ωB97M-V in C-PCM": 0.3}, "log10_of_the_dilute_rate_constant_from_the_separate_reactants_by_ωB97M-V_L_per_mol_s": 1.0}, {"celsius": 80, "barrier_by_ωB97M-V_kJ_per_mol": 78.4, "log10_of_the_rate_per_second_with_1_mol_per_L_of_etchant": {"ωB97M-V": 1.3, "PBE0-D3(BJ)": 1.4, "r²SCAN-D4": 2.1, "LC-ωPBE-D3(BJ)": 0.6, "CCSD(T)": 0.3, "ωB97M-V in C-PCM": 0.6}}], "net_reaction": {"about": "That bond's reaction with the neutral reagent, between separate molecules in the continuum with no explicit water, each at 1 mol/L but for water, which is pure. Against eight measured equilibria, ωB97M-V's net reactions are 28 kJ/mol (109%) too favourable for the four in which HF replaces a borate's OH, and 6 (47%) off on average for the rest.", "smiles": "N[Si](N)(N)N + O >> N + N[Si](N)(N)O", "free_energy_at_25_C_kJ_per_mol": {"ωB97M-V": -51.2, "PBE0-D3(BJ)": -48.8, "r²SCAN-D4": -53.6, "LC-ωPBE-D3(BJ)": -48.7, "CCSD(T)": -50.5, "ωB97M-V in C-PCM": -54.9}, "energy_without_thermal_terms_by_ωB97M-V_kJ_per_mol": -41.9}, "other_saddles_or_held_points": {"about": "These are the structures' own B3LYP-D4 energies, with no thermal terms, above the reactants' complex. None is on the paths above.", "list": [{"between": ["intermediate 1", "an adduct"], "is_a_saddle": true, "energy_kJ_per_mol": 27.7, "changing_bonds_ang": ["N–H 1.28", "O–H 1.24"]}, {"between": ["the reactants' complex", "an adduct"], "is_a_saddle": true, "energy_kJ_per_mol": 69.9, "changing_bonds_ang": ["Si–O 2.56"]}]}, "starts_in_the_search": 8449, "series": ["Si–NH₂, with NH₂ or OH on the centre, in which what changes is the number of OH groups on the centre", "Si–NH₂, with NH₂ or F on the centre, in which what changes is the number of F groups on the centre", "Si–NH₂, with NH₂ or NHSiH₃ on the centre, in which what changes is the number of NHSiH₃ groups on the centre", "Si(NH₂)₃ bound to N, in which what changes is the group that leaves", "Si(NH₂)₃–NH₂ with each etchant"], "structures_ang": {"the separate cluster": ["N -1.198 -1.166 0.421", "Si 0.000 -0.001 -0.001", "N 0.064 1.573 0.702", "N -0.334 0.322 -1.661", "N 1.466 -0.730 0.536", "H -1.166 -1.616 1.333", "H -2.162 -1.032 0.125", "H -0.646 2.262 0.464", "H 0.356 1.682 1.670", "H -0.529 -0.448 -2.296", "H 0.169 1.063 -2.143", "H 2.333 -0.197 0.517", "H 1.647 -1.711 0.332"], "the reactants' complex": ["N 2.944 -1.550 0.105", "Si 1.985 -0.241 -0.454", "N 3.048 0.704 -1.414", "N 0.608 -0.469 -1.482", "N 1.259 0.367 1.002", "O -0.869 2.029 -1.540", "O -2.850 1.261 0.048", "O -2.625 -1.297 -0.142", "O -0.734 -1.468 1.881", "O -2.221 0.950 2.606", "H 2.582 -2.183 0.814", "H 3.558 -2.044 -0.538", "H 2.685 1.470 -1.976", "H -2.444 -1.522 -1.066", "H 0.782 -0.781 -2.437", "H -0.178 -0.993 -1.097", "H 0.638 1.171 0.904", "H 1.883 0.531 1.793", "H 3.987 0.913 -1.082", "H -1.649 1.777 -0.955", "H -3.741 1.575 -0.161", "H -2.751 -0.275 -0.123", "H -1.351 -1.492 1.111", "H 0.002 -0.872 1.588", "H -0.328 1.205 -1.579", "H -2.503 1.118 1.653", "H -1.717 0.115 2.541"], "saddle 1": ["N -0.197 1.116 -0.992", "Si -0.452 0.535 0.614", "N 0.392 1.807 1.516", "N 0.526 -0.837 1.137", "N -2.092 0.612 1.161", "O -1.473 -1.326 -0.805", "O 3.043 1.756 0.550", "O 2.692 -0.910 -0.513", "O -3.386 -0.092 -2.014", "O 0.597 -2.159 -2.172", "H -0.450 0.509 -1.765", "H 0.706 1.550 -1.170", "H 0.445 1.669 2.526", "H 0.029 2.749 1.361", "H 0.076 -1.744 1.028", "H 0.865 -0.761 2.098", "H -2.245 0.964 2.104", "H -2.723 -0.157 0.954", "H -1.839 -2.014 -0.232", "H 3.071 0.871 0.134", "H 2.116 1.809 0.917", "H 1.916 -0.922 0.140", "H 3.321 -1.564 -0.173", "H -2.633 -0.586 -1.518", "H -3.468 0.752 -1.548", "H -0.204 -1.853 -1.625", "H 1.367 -1.773 -1.714"], "intermediate 1": ["N 2.868 -0.509 -0.029", "Si 1.152 -0.143 0.058", "N 0.123 -1.065 1.194", "N 0.413 1.188 -0.873", "N 0.699 -1.354 -1.306", "O 1.477 1.106 1.364", "O -2.159 1.783 -0.040", "O -0.697 2.398 2.314", "O -2.585 -0.909 0.598", "O -1.859 -1.471 -2.032", "H 3.254 -1.055 -0.793", "H 3.566 0.112 0.373", "H 0.286 -0.886 2.184", "H 0.124 -2.075 1.055", "H -1.237 1.567 -0.385", "H 0.837 2.101 -0.716", "H 1.217 -1.161 -2.166", "H 0.946 -2.318 -1.066", "H 1.947 0.724 2.117", "H -2.492 0.896 0.224", "H 0.345 1.035 -1.878", "H -1.327 2.268 1.573", "H 0.117 1.920 1.995", "H -2.501 -1.162 -0.351", "H -1.623 -0.917 0.891", "H -2.034 -0.673 -2.552", "H -0.857 -1.399 -1.755"], "saddle 2": ["N 2.835 -0.527 -0.083", "Si 1.139 -0.118 0.072", "N 0.122 -1.035 1.212", "N 0.381 1.187 -0.871", "N 0.645 -1.363 -1.302", "O 1.506 1.127 1.340", "O -2.186 1.779 0.010", "O -0.690 2.385 2.340", "O -2.592 -0.934 0.527", "O -1.783 -1.459 -2.001", "H 3.188 -1.098 -0.845", "H 3.560 0.072 0.300", "H 0.272 -0.834 2.199", "H 0.129 -2.048 1.093", "H -1.273 1.570 -0.355", "H 0.796 2.107 -0.728", "H 1.174 -1.184 -2.161", "H 0.887 -2.324 -1.046", "H 1.991 0.754 2.089", "H -2.522 0.881 0.236", "H 0.296 1.029 -1.873", "H -1.329 2.245 1.608", "H 0.128 1.928 2.008", "H -2.431 -1.155 -0.432", "H -1.655 -0.924 0.877", "H -1.948 -0.673 -2.542", "H -0.642 -1.387 -1.671"], "intermediate 2": ["N 2.308 -0.301 0.395", "Si 0.842 0.481 0.988", "N 0.224 0.142 2.574", "N -0.159 1.335 -0.196", "N -0.154 -1.206 0.366", "O 1.630 1.974 1.458", "O -2.791 1.228 0.534", "O -0.500 -1.070 -2.442", "O 2.034 -0.274 -2.468", "O -3.003 -0.498 -1.773", "H 3.186 0.127 0.685", "H 2.396 -1.313 0.481", "H 0.285 0.828 3.320", "H -0.408 -0.617 2.808", "H -1.804 1.317 0.334", "H 0.144 2.290 -0.383", "H -0.212 -1.277 -0.678", "H 0.262 -2.072 0.717", "H 2.229 1.877 2.211", "H -2.830 0.736 1.368", "H -0.290 0.864 -1.092", "H -2.044 -0.703 -2.019", "H -0.553 -1.914 -2.914", "H 2.209 -0.231 -1.495", "H 1.074 -0.579 -2.509", "H -2.953 0.056 -0.968", "H -1.122 -1.200 0.698"], "saddle 3": ["N -0.647 1.961 1.347", "Si -0.685 0.778 0.088", "N -1.048 -0.906 0.413", "N -2.302 1.219 -0.558", "N 1.382 0.147 1.132", "O 0.283 1.022 -1.237", "O 0.338 -2.404 -1.599", "O 2.273 -0.564 -1.828", "O -4.204 1.005 1.402", "O 3.950 -1.900 -0.368", "H 0.204 2.254 1.814", "H -1.347 2.698 1.354", "H -2.044 -1.121 0.466", "H -0.582 -1.355 1.198", "H 1.087 -1.756 -1.750", "H -2.600 0.615 -1.327", "H 1.296 -0.117 2.116", "H 2.045 0.924 1.093", "H 1.081 0.425 -1.426", "H -0.223 -1.933 -0.932", "H -2.339 2.172 -0.925", "H 2.563 -0.430 -2.741", "H 1.831 -0.633 0.648", "H -3.703 0.981 2.230", "H -3.497 1.090 0.682", "H 3.308 -1.380 -0.968", "H 3.577 -2.792 -0.323"], "the products' complex": ["N -2.479 -0.820 -1.267", "Si -1.570 0.284 -0.294", "N -2.642 1.630 -0.086", "N -1.220 -0.702 1.120", "N 2.453 -0.987 2.039", "O -0.016 3.081 -2.187", "O 0.457 -2.742 0.110", "O 1.638 1.529 1.065", "O -0.162 0.844 -0.834", "O 1.567 -0.898 -1.728", "H -2.107 -1.754 -1.428", "H -2.924 -0.474 -2.115", "H -3.559 1.476 0.328", "H -2.252 2.507 0.255", "H -0.608 -0.268 1.812", "H -2.030 -1.083 1.610", "H 2.245 -1.144 3.028", "H 1.925 -1.687 1.510", "H -0.074 2.216 -1.667", "H 0.925 -2.210 -0.571", "H -0.172 -2.081 0.510", "H 1.944 0.652 1.422", "H 0.963 1.291 0.373", "H 0.912 3.347 -2.122", "H 3.444 -1.204 1.913", "H 0.910 -0.204 -1.388", "H 2.432 -0.599 -1.409"]}, "run_times": ["search by a learned potential (OrbMol-v2) plus a model of solvation (27 atoms): 727 s on 32 vCPUs (Intel Xeon).", "convergence of saddles, with the descents to their ends, by B3LYP-D4 in C-PCM water, in PySCF, 5 runs (27 atoms): 190 to 653 s each on 8 vCPUs (AMD EPYC, Intel Xeon).", "relaxation of the lowest candidates by B3LYP-D4 in C-PCM water, in PySCF, 4 runs (27 atoms): 236 to 360 s each on 8 vCPUs (AMD EPYC, Intel Xeon).", "vibrations by B3LYP-D4 in C-PCM water, in PySCF, 7 runs (27 atoms): 576 to 983 s each on 16 vCPUs (AMD EPYC, Intel Xeon).", "def2-TZVPD single points in PySCF, in four functionals in SMD water, and in ωB97M-V also in C-PCM and a vacuum, 13 runs (3 to 27 atoms): 14 to 1,458 s each on 4 vCPUs (AMD EPYC, Intel Xeon).", "search by a learned potential (OrbMol-v2) plus a model of solvation, 3 runs (12 to 14 atoms): 99 to 384 s each on 16 vCPUs (AMD EPYC).", "relaxation of the lowest candidates by B3LYP-D4 in C-PCM water, in PySCF, 5 runs (3 to 14 atoms): 17 to 146 s each on 4 vCPUs (AMD EPYC, Intel Xeon).", "vibrations by B3LYP-D4 in C-PCM water, in PySCF, 5 runs (3 to 14 atoms): 7 to 258 s each on 4 vCPUs (AMD EPYC, Intel Xeon).", "search by a learned potential (OrbMol-v2) plus a model of solvation, with no result as it stopped with an error: 64 s on 16 vCPUs (AMD EPYC).", "search by a learned potential (OrbMol-v2) plus a model of solvation, 2 runs (3 to 4 atoms): 10 to 14 s each on 4 vCPUs (AMD EPYC)."]}